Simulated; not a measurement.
{"formula": "Sr6NbO8", "space_group": "Fm-3m", "property": "electric field gradients and quadrupole couplings", "method": {"name": "r²SCAN", "program": "dft", "known_error": "In our tests on 74 crystals, none a known magnet or with a U, 83 quadrupole couplings lay typically 10% from the measured ones, but small ones can be far off, and in four salts with nearly degenerate d orbitals Fe's Mössbauer splittings were mostly 1.6 to 3 times too large."}, "notes": ["The gradients are for atoms at rest. Vzz is the tensor's principal value of largest size. A coupling is the size of eQVzz/h, for the isotope's tabulated quadrupole moment Q (Stone, IAEA, INDC(NDS)-0833, 2021). A site's number counts its element's sites in the structure's order.", "The remaining notes are on the crystal's structure and ground state.", "r²SCAN can choose the wrong magnetic order, or give one to a crystal that really has none."], "caution": "The crystal's structure or ground state is in some doubt; see the notes after the results.", "values": {"sites": {"Sr": {"Vzz_1e21_V_per_m2": 8.78, "asymmetry": 0.56, "isotope": "87Sr", "quadrupole_coupling_size_MHz": 64.7, "highest_NQR_line_MHz": 10.5}, "Nb": {"Vzz_1e21_V_per_m2": 4.44, "asymmetry": 0.01, "isotope": "93Nb", "quadrupole_coupling_size_MHz": 34.4, "highest_NQR_line_MHz": 5.73}, "O1": {"Vzz_1e21_V_per_m2": -0.6, "asymmetry": 0.0, "Vzz_axis": "along ⟨100⟩ (towards a neighbouring Sr)", "isotope": "17O", "quadrupole_coupling_size_MHz": 0.371, "highest_NQR_line_MHz": 0.111}, "O2": {"Vzz_1e21_V_per_m2": 2.95, "asymmetry": 0.79, "Vzz_axis": "along ⟨100⟩ (towards a neighbouring Nb)", "isotope": "17O", "quadrupole_coupling_size_MHz": 1.82, "highest_NQR_line_MHz": 0.499}}}, "structure": {"cell": {"a": 10.1}, "sites": [["Sr", "24d", 0, 0.25, 0.25], ["Nb", "4a", 0, 0, 0], ["O", "8c", 0.25, 0.25, 0.25], ["O", "24e", 0.2092, 0, 0]], "relaxed_in": "r²SCAN", "starting_structure": "a calculated one from the Alexandria database"}, "ground_state": {"method": "r²SCAN", "program": "dft", "energy_above_hull_meV_per_atom": 65, "magnetic_order": "antiferromagnetic"}, "notes_on_the_results": {"notes": ["By Löwdin's projections, O1's p orbital along the axis of Vzz holds 1.68 electrons, and the two across it 1.67 each on average; O2's p orbital along the axis of Vzz holds 1.63 electrons, and the two across it 1.69 each on average. These counts move charge from anions to cations, so they compare only between sites with like neighbours, and to about 0.03 electron. In our tests an imbalance of under 0.2 electron followed the gradient poorly.", "The structure's symmetry would allow no gradient at O1, but the magnetic order, or a distortion too slight to be shown, breaks that symmetry.", "The gradients are those of the magnetic state, whose order, uneven filling of the orbitals or slight distortion can give a site a gradient or an asymmetry that the structure's symmetry forbids. Where it makes a site's atoms differ, the largest is given. Vzz runs from +0.18 to +2.95 at O2 and from +7.97 to +8.78 at Sr. An NQR line leaves out the hyperfine field of that order, which would split it.", "The remaining notes are on the crystal's structure and ground state.", "A distortion to a lower symmetry strains the crystal by up to 0.6% and shifts atoms by up to 0.07 Å, which is averaged out in the structure that is given.", "Without a U, the gap in r²SCAN of a compound with moments on an open d shell can be several times too narrow."]}, "run_times": {"this_property": ["r²SCAN single point with electric field gradients (30 atoms, 72 k-points, spin-polarised): 39 s on 16 vCPUs (AMD EPYC).", "r²SCAN single point (30 atoms, 72 k-points, spin-polarised): 49 s on 16 vCPUs (AMD EPYC).", "Together these used 23 vCPU-minutes."]}}